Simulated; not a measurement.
{"formula": "YbYS3", "space_group": "Cmcm", "property": "magnetic ground state among collinear orders", "method": {"name": "r²SCAN", "program": "dft", "known_error": "On compounds of Ce, Yb and the actinides in our tests, it told rightly whether a magnet has a net moment or is an antiferromagnet in 29 of 41, and gave moments to 30 of 43 that have no magnetic order. Its competing phases and elements may have used any of our builds. Put on one zero, their energies agreed within 0.13 meV per atom in nine of ten, but about one magnetic run in fifty ended in another state."}, "notes": ["The moments are spins alone, and a site's is that within a sphere whose radius is about 0.4 of its atom's shortest bond.", "The values with spin–orbit coupling rest on a further run, with no atom moved and the spins started along c. All the others leave it out.", "r²SCAN binds trivalent Yb too weakly, by about 0.6 eV for each Yb atom beyond its usual error, and divalent YbCl₂ by 0.4, in our tests against measurement. It also puts Yb's filled 4f levels too high, which narrows the gap of a compound of divalent Yb or closes it.", "Beside the open 4f shell of trivalent Ce, Eu or Yb, the gap in r²SCAN usually opens at the 4f levels, and was 4 to 8 times too narrow in our tests on five oxides."], "caution": "Some of these results are doubtful; see the notes after them.", "values": {"magnetic_order": "antiferromagnetic", "kind_of_order_is_decided_in_this_method": false, "net_moment_μB_per_formula_unit": 0.0, "site_moments_μB": {"Yb": [0.71, -0.71]}, "with_spin_orbit": {"sizes_of_spin_moments_μB": {"Yb": 0.63}}, "without_it_on_the_same_k_points": {"sizes_of_spin_moments_μB": {"Yb": 0.71}}, "list_of_orders": [{"order": "the ground state's order (spins opposed in all of the Yb–Yb pairs at 3.80 Å, all at 4.65 Å and half at 6.60 Å)", "energy_meV_per_magnetic_atom": -16.4}, {"order": "spins opposed in all of the Yb–Yb pairs at 3.80 Å, half at 4.65 Å and half at 6.60 Å", "energy_meV_per_magnetic_atom": -15.9}, {"order": "spins opposed in all of the Yb–Yb pairs at 3.80 Å, none at 4.65 Å and half at 6.60 Å", "energy_meV_per_magnetic_atom": -10.8}, {"order": "spins opposed in none of the Yb–Yb pairs at 3.80 Å, all at 4.65 Å and all at 6.60 Å", "energy_meV_per_magnetic_atom": -7.2}, {"order": "parallel spins", "energy_meV_per_magnetic_atom": 0}]}, "structure": {"cell": {"a": 3.793, "b": 12.473, "c": 9.424}, "sites": [["Yb", "4a", 0, 0, 0], ["Y", "4c", 0, 0.2508, 0.25], ["S", "4c", 0, 0.9057, 0.25], ["S", "8f", 0, 0.3548, 0.571]], "relaxed_in": "r²SCAN", "starting_structure": "a guess, made by putting other elements into another crystal's structure, and relaxing or resizing it with learned potentials"}, "ground_state": {"method": "r²SCAN", "program": "dft", "energy_above_hull_meV_per_atom": 43}, "notes_on_the_results": {"notes": ["By their coarse meshes of k-points, the list's energies can be several meV off.", "Learned potentials relaxed some other structures of this formula and put them higher, and DFT didn't calculate them, so one may still be lower.", "The magnetic order is undecided, since the states that were compared may fill their orbitals differently. The values are for the one that ends lowest. Spins are opposed in all of the Yb–Yb pairs at 3.79 Å and in all at 4.71 Å. The spins form alternating (112) layers, 2.9 Å apart.", "This is the lowest state found from ten collinear starts. The list's distances and energies, per Yb, are from rougher runs with fewer k-points, on the structure relaxed from parallel spins. With the two compared states relaxed and with the full k-points, this state lies 17.4 meV per Yb below parallel spins. The list leaves out further states, from −3.8 up.", "In our runs on such 4f spins, the parallel order and the best opposed one mostly lie within a few meV, so a difference this large probably comes from another filling of the 4f orbitals. So the order is in doubt."]}}